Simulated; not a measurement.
{"what": "the Si 2p and O 1s XPS lines at a defect", "defect": "a dangling bond on Si, backed by three Si", "place": "0.8 Å into the Si from interface 1, the upper (001) face of Si under SiO₂", "stack": "HfO₂/SiO₂ on Si(001) (model 2)", "series": ["XPS lines: the dangling bonds of one stack, in a stack of HfO₂/SiO₂ on Si(001) (model 2)"], "model": "The clean cell has 289 atoms and is 10.9 × 10.9 Å in the plane. It repeats 16 Å of Si, 6 Å of amorphous SiO₂, 11 Å of amorphous HfO₂ and 6 Å of amorphous SiO₂, with no vacuum. The cell is a periodic stack of 16 Å of Si(001), at its own r²SCAN lattice in the plane, and 11 Å of amorphous HfO₂, of about 9.3 g/cm³, with 6 Å of amorphous SiO₂ between them on each side. The channel's two faces have 24 Si–O and 4 Si–H bonds, and 2 Si–Si between their own atoms. The film has just enough oxygen to close every shell. The learned potentials NEP89 and PET-MAD melted the film and cooled it over about 160 ps, with restraints that kept the faces' chosen bonds, the layers and a small dipole, and kept it from crystallising. It was chosen from several such quenches for a clean gap and a weak field in the channel, in r²SCAN. r²SCAN made and undid 48 defects in it, to let it settle, and relaxed its atoms and its period. A real interface has many local structures, and this is only one model. The disorder of so small a cell leaves a built-in field of about 0.6 V/nm in the film, in HSE06, which shifts its levels with depth.", "method": "XPS binding energies by ΔSCF in VASP 6.6.1, with plane waves to 420 eV and PAW potentials, in the screened hybrid HSE06, the meta-GGA r²SCAN and the GGA PBEsol, each self-consistent. A binding energy is the total energy with one core electron taken from one atom, less the ground state's, with the atoms held. The valence electrons relax about the hole. The hole is spherical and has no spin, and the other core electrons are frozen, so there are no multiplets, spin–orbit splittings, satellites or widths. The structures were relaxed beforehand in our DFT code's HSE06. The runs have the one k-point (¼, ¼, ¼). The electron leaves the cell, and the hole's periodic images are removed by this study's own solution of Komsa and Pasquarello's model, with the layers' calculated optical permittivities. That leaves a lone hole at its nearest interface, with the thick layer on each side going on for ever, and with any layer of under 8.5 Å between them as it is. No layer has free carriers. The defect has the lowest form that a search found near its site, from starts that were built by rule or proposed by learned potentials. It's named as it was built, and its bonds show what it became. Only a few of the added and near atoms have a hole. Most near ones were picked for a bond to an added atom or for the largest change of their potential in our DFT code, so they aren't typical. Each charge has the spin that a search for lower electronic states found in our DFT code, and keeps it with the hole. Of the charges that stayed at the defect, those given are up to three that HSE06 has lowest as the Fermi level crosses the gap of Si, with the one at its top, and the neutral one of a bare O vacancy. None under −4 was tried, and those over +4 only for some impurities and added protons. The defect's own images are removed by that model too, with static permittivities, and its cell is lined up with the clean stack at the far atoms. The PAW files are H, Hf_sv_GW, O and Si_GW. VASP's warning from BRMIX comes once, as a charged cell's run starts from neutral atoms' densities, and is harmless there. Where mixing didn't settle, a run went on by direct minimisation, and any error from FEXCP is that first try's.", "known_errors": "Against measurements, this study's HSE06 values (r²SCAN's at metals) were off on average by 0.32 eV (28.4%) in 55 shifts of atoms at interfaces or defects (with the right sign in 50 of the 51 of 0.3 eV or more), 0.33 eV (12.1%) in 16 shifts between layers (with the right sign in 16 of the 16 of 0.3 eV or more) and 0.42 eV (42% of a typical shift of 1 eV) in 38 lines counted from another element's or from a metal's Fermi level. Our marks are 25% with nine right signs in ten for each of the first two groups, and 0.5 eV for the third. By those, the first misses. Without GeO₂'s values, whose miss led us to change Ge's PAW file, the first group was 0.29 eV (26.6%) off, and the first misses. 49 more measured values have no calculated one. A measured peak's assignment to a bonding is itself often inferred, and some were measured on another shell, as Ga's and Ge's 3d. Of the shifts in the first two groups, Si's 36 were 0.20 eV (10.8%) off; O's 12 were 0.50 eV (32.1%) off. As a test of the frozen core, HSE06's shifts between gas molecules were set against all-electron ΔSCF in PySCF: Si 2p was, on average over 5 shifts, 0.26 eV (12%) too large; O 1s was, on average over 15 shifts, 0.02 eV (1%) off. In r²SCAN, a cell of twice the area moved six shifts in three clean stacks by up to 0.04 eV (4% of a shift of 1 eV), and a 4 × 4 mesh of k-points by up to 0.01. A shift between two layers includes this model's interface dipole. Its error can only be judged from the band offsets, which have the functional's own error too. In our DFT code's HSE06 its barrier for holes from Si into amorphous SiO₂, as a mean over its interfaces, is 0.63 eV (14%) under the median of 4 laboratories' measurements. In our DFT code's HSE06 its barrier for holes from amorphous HfO₂ into amorphous SiO₂, as a mean over its interfaces, is 0.32 eV (32%) under the median of 2 laboratories' measurements. Over this study's defects the size checks average 0.02, 0.03 and 0.07 eV at charges 0, ±1 and ±2 (about 9, 3 and 6% of the initial-state changes), though far-reaching forms have none. At ±3 and ±4, where few have one, the correction for the defect's images averages 0.4 eV (25%). No higher charge has one, so those are the least sure. ", "notes": ["An unpaired electron splits the lines of the atoms that it lies on, and the values are of the mean.", "A hole and its periodic images can pull an empty level under the filled ones, and the lowest state then has electrons in that level, which sudden photoemission need not put there. Where that happened or was likely, or the run didn't settle, the value is instead that of the state which direct minimisation reaches from the ground state's orbitals, with no empty bands, of which VASP warns. That is so in PBEsol for O171 in the clean stack and O240 in the clean stack.", "No value is given where the far atoms' levels don't move as a lone hole would move them, so that its images can't be removed. That is so in PBEsol for O133 in the clean stack.", "No value is given where it wasn't run, as r²SCAN's hole had drawn electrons into an empty level. That is so in HSE06 for Si95 in charge +1 and Si95 in charge 0.", "No value is given where the hole pulls an empty level under the filled ones, and draws electrons into it, which sudden photoemission need not do. That is so in r²SCAN and PBEsol for Si95 in charge +1, O101 in charge +1 and Si95 in charge 0, and in PBEsol for O101 in charge 0.", "No value is given where a run didn't converge or gave no result. That is so in HSE06 for O101 in charge +1."], "conventions": "A shift is positive where the binding energy is higher, and counts from a layer's mean line in the clean stack: Si 2p from that of the Si and O 1s from that of the amorphous SiO₂ between interfaces 1 and 2. A mean line is that of the layer's regular inner atoms, with their mean initial state and the mean screening of up to three of them. A shift's initial-state part is that of the core's Kohn–Sham level in the ground state, and its final-state part is the rest, which comes from how the hole is screened. Each binding energy is calculated as a difference from the same line in a gas, and put on an absolute scale by the measured Si 2p at 107.3 eV in SiH₄ (as given in Ozaki, arXiv:1607.05544, 2016) and O 1s at 539.9 eV in H₂O (as given in Huang, J. Chem. Theory Comput., 20, 7990, 2024). A shift uses no measured value. The valence edge of Si is its bulk's, at the layer's middle in the clean stack, in each functional's own bands, and a crystal's includes spin–orbit coupling. Its distance from this cell's last filled level is our DFT code's, with r²SCAN's for PBEsol. A measurement from the Fermi level is higher by that level's height over the edge. An IAO charge is an atom's charge in our DFT code's intrinsic atomic orbitals, in HSE06, without the hole. Atoms keep their numbers in the clean stack. A depth counts from the plane that divides two layers, which an interface's own atoms can lie on either side of. Interface 1 is the upper (001) face of Si under SiO₂. Interface 2 is the first interface of SiO₂ with HfO₂. Interface 3 is the second interface of SiO₂ with HfO₂. Interface 4 is the lower (001) face of Si under SiO₂. Added atoms follow the last. A change is an atom's binding energy with the defect, less its own in the clean stack. Places in Å count from the defect's centre, with z across the layers. In the model of the images the defect is three Gaussian charges of either sign, at that centre and 4 Å above and below it, which add up to its own and are fitted to the far atoms' levels. A size check is what a cell of twice the area, relaxed again, would add to a line's initial-state part, going by the potential at that atom in our DFT code's HSE06. The values don't include it.", "mean_lines_of_the_clean_stack": [{"line": "Si 2p", "layer": "Si", "inner_atoms": 64, "of_which_a_hole_counts_in_the_mean": 1, "shift_eV": "the zero", "Si 2p binding energy from the valence edge of Si, eV": {"HSE06": 99.16, "r²SCAN": 99.3, "PBEsol": 99.61}, "standard_deviation_of_their_initial_state_shifts_in_PBEsol_eV": 0.07, "slope_of_the_layer's_initial_state_shifts_along_z_in_PBEsol_eV_per_nm": 0.09, "part of the line that is screening by the other layers, in the continuum model, eV": 0.03}, {"line": "Si 2p", "layer": "amorphous SiO₂ between interfaces 1 and 2", "inner_atoms": 9, "of_which_a_hole_counts_in_the_mean": 3, "shift_eV": {"HSE06": 4.05, "r²SCAN": 4.13, "PBEsol": 3.73}, "Si 2p binding energy from the valence edge of Si, eV": {"HSE06": 103.21, "r²SCAN": 103.43, "PBEsol": 103.33}, "standard_deviation_of_their_initial_state_shifts_in_PBEsol_eV": 0.23, "slope_of_the_layer's_initial_state_shifts_along_z_in_PBEsol_eV_per_nm": -0.11, "part of the line that is screening by the other layers, in the continuum model, eV": -0.47}, {"line": "O 1s", "layer": "amorphous SiO₂ between interfaces 1 and 2", "inner_atoms": 13, "of_which_a_hole_counts_in_the_mean": 3, "shift_eV": "the zero", "O 1s binding energy from the valence edge of Si, eV": {"HSE06": 532.25, "r²SCAN": 532.54, "PBEsol": 532.67}, "standard_deviation_of_their_initial_state_shifts_in_PBEsol_eV": 0.13, "slope_of_the_layer's_initial_state_shifts_along_z_in_PBEsol_eV_per_nm": -0.11, "part of the line that is screening by the other layers, in the continuum model, eV": -0.52}, {"line": "O 1s", "layer": "amorphous HfO₂", "inner_atoms": 31, "of_which_a_hole_counts_in_the_mean": 3, "shift_eV": {"HSE06": -1.71, "r²SCAN": -1.77, "PBEsol": -1.64}, "O 1s binding energy from the valence edge of Si, eV": {"HSE06": 530.54, "r²SCAN": 530.77, "PBEsol": 531.03}, "standard_deviation_of_their_initial_state_shifts_in_PBEsol_eV": 0.25, "slope_of_the_layer's_initial_state_shifts_along_z_in_PBEsol_eV_per_nm": -0.56, "part of the line that is screening by the other layers, in the continuum model, eV": 0.01}, {"line": "Si 2p", "layer": "amorphous SiO₂ between interfaces 3 and 4", "inner_atoms": 10, "of_which_a_hole_counts_in_the_mean": 3, "shift_eV": {"HSE06": 3.47, "r²SCAN": 3.58, "PBEsol": 3.23}, "Si 2p binding energy from the valence edge of Si, eV": {"HSE06": 102.63, "r²SCAN": 102.89, "PBEsol": 102.83}, "standard_deviation_of_their_initial_state_shifts_in_PBEsol_eV": 0.31, "slope_of_the_layer's_initial_state_shifts_along_z_in_PBEsol_eV_per_nm": 0.22, "part of the line that is screening by the other layers, in the continuum model, eV": -0.57}, {"line": "O 1s", "layer": "amorphous SiO₂ between interfaces 3 and 4", "inner_atoms": 15, "of_which_a_hole_counts_in_the_mean": 3, "shift_eV": {"HSE06": -0.4, "r²SCAN": -0.38, "PBEsol": -0.34}, "O 1s binding energy from the valence edge of Si, eV": {"HSE06": 531.84, "r²SCAN": 532.16, "PBEsol": 532.34}, "standard_deviation_of_their_initial_state_shifts_in_PBEsol_eV": 0.23, "slope_of_the_layer's_initial_state_shifts_along_z_in_PBEsol_eV_per_nm": 0.22, "part of the line that is screening by the other layers, in the continuum model, eV": -0.47}], "the_same_atoms_in_the_clean_stack": [{"atom": "Si95", "place": "0.7 Å into the Si from interface 1", "bonds_angstrom": {"H106": 1.49, "Si84": 2.322, "Si85": 2.336, "Si90": 2.373}, "iao_charge": 0.07, "Si 2p shift, eV": {"HSE06": 0.08, "r²SCAN": 0.09, "PBEsol": 0.04}, "parts_of_PBEsol's_shift_eV": {"initial_state": -0.17, "final_state": 0.21}}, {"atom": "O101", "place": "1.0 Å into the amorphous SiO₂ from interface 1", "bonds_angstrom": {"Si196": 1.618, "Si90": 1.67}, "bond_angles_degrees": [144], "iao_charge": -0.89, "O 1s shift, eV": {"HSE06": -0.92, "r²SCAN": -0.92, "PBEsol": -0.88}, "parts_of_PBEsol's_shift_eV": {"initial_state": -0.1, "final_state": -0.78}}], "with_the_defect": [{"charge": "+1", "net_spin_moment_mu_B": 0, "Fermi levels at which our DFT code's HSE06 has it lowest of the charges that stayed at the defect, in eV over the valence edge of Si where that layer comes nearest, in a gap of 1.13 eV": [0.0, 0.05], "place": "1.1 Å into the Si from interface 1", "atoms_with_a_hole": [{"atom": "Si95", "which": "0.0 Å from the defect's centre", "place": "1.1 Å into the Si from interface 1", "bonds_angstrom": {"Si84": 2.271, "Si85": 2.293, "Si90": 2.349}, "bond_angles_degrees": [109, 119, 126], "iao_charge": 0.25, "size_check_eV": -0.03}, {"atom": "O101", "which": "3.0 Å from the defect's centre", "place": "1.0 Å into the amorphous SiO₂ from interface 1", "bonds_angstrom": {"Si196": 1.635, "Si90": 1.664}, "bond_angles_degrees": [143], "iao_charge": -0.89, "size_check_eV": -0.01}], "near_atoms_angstrom": {"Si95": [0.0, 0.0, 0.0], "Si84": [-0.83, 1.98, -0.73], "Si85": [1.98, -0.96, -0.63], "Si90": [-1.5, -1.71, 0.58], "Si76": [-2.19, 0.48, -2.01], "O101": [-0.93, -1.94, 2.13], "Si77": [0.62, -2.28, -2.08], "Si66": [-0.78, -0.87, -3.35], "Si81": [-3.48, -0.91, -0.59], "Si82": [-0.85, -3.53, -0.75], "Si80": [3.27, 0.57, -1.91], "Si79": [0.64, 3.32, -1.96], "Si92": [-2.05, 3.47, 0.61], "Si94": [3.6, -2.1, 0.75], "Si71": [1.93, 1.9, -3.33], "Si196": [-0.14, -3.02, 3.08], "O103": [-2.77, 2.75, 1.85]}, "PBEsol's initial-state changes of the near atoms' lines, with no hole, eV": {"Si95 2p": 1.16, "Si84 2p": 0.61, "Si85 2p": 0.5, "Si90 2p": 0.46, "Si76 2p": 0.56, "O101 1s": 0.48, "Si77 2p": 0.41, "Si66 2p": 0.33, "Si81 2p": 0.39, "Si82 2p": 0.34, "Si80 2p": 0.33, "Si79 2p": 0.35, "Si92 2p": 0.43, "Si94 2p": 0.43, "Si71 2p": 0.3, "Si196 2p": 0.31, "O103 1s": 0.32}}, {"charge": "0", "net_spin_moment_mu_B": 1, "hirshfeld_spins_in_dft's_HSE06": {"Si95": 0.57}, "Fermi levels at which our DFT code's HSE06 has it lowest of the charges that stayed at the defect, in eV over the valence edge of Si where that layer comes nearest, in a gap of 1.13 eV": [0.05, 0.8], "place": "0.8 Å into the Si from interface 1", "atoms_with_a_hole": [{"atom": "Si95", "which": "0.0 Å from the defect's centre", "place": "0.8 Å into the Si from interface 1", "bonds_angstrom": {"Si84": 2.305, "Si85": 2.317, "Si90": 2.349}, "bond_angles_degrees": [102, 111, 118], "iao_charge": -0.04, "size_check_eV": -0.01}, {"atom": "O101", "which": "3.0 Å from the defect's centre", "place": "1.0 Å into the amorphous SiO₂ from interface 1", "bonds_angstrom": {"Si196": 1.618, "Si90": 1.671}, "bond_angles_degrees": [144], "iao_charge": -0.89, "O 1s shift, eV": {"HSE06": -0.95, "r²SCAN": -0.96}, "change_eV": {"HSE06": -0.03, "r²SCAN": -0.04}, "size_check_eV": 0.0}], "near_atoms_angstrom": {"Si95": [0.0, 0.0, 0.0], "Si84": [-0.93, 1.78, -1.13], "Si85": [1.82, -1.06, -0.98], "Si90": [-1.54, -1.76, 0.2], "O101": [-1.13, -2.15, 1.77], "Si76": [-2.32, 0.4, -2.41], "Si77": [0.52, -2.37, -2.44], "Si81": [-3.56, -1.01, -0.97], "Si80": [3.13, 0.43, -2.29], "Si82": [-0.96, -3.62, -1.12], "Si92": [-2.12, 3.32, 0.16], "Si66": [-0.91, -0.97, -3.71], "Si79": [0.5, 3.18, -2.34], "Si94": [3.46, -2.2, 0.34], "O103": [-2.84, 2.61, 1.44], "Si196": [-0.27, -3.18, 2.69], "O243": [-2.79, 0.78, 3.34]}, "PBEsol's initial-state changes of the near atoms' lines, with no hole, eV": {"Si95 2p": 0.17, "Si84 2p": 0.08, "Si85 2p": 0.06, "Si90 2p": -0.03, "O101 1s": -0.01, "Si76 2p": 0.05, "Si77 2p": 0.03, "Si81 2p": 0.0, "Si80 2p": 0.01, "Si82 2p": -0.02, "Si92 2p": 0.01, "Si66 2p": 0.0, "Si79 2p": 0.02, "Si94 2p": 0.01, "O103 1s": 0.01, "Si196 2p": -0.01, "O243 1s": -0.01}}, {"charge": "−1", "net_spin_moment_mu_B": 0, "Fermi levels at which our DFT code's HSE06 has it lowest of the charges that stayed at the defect, in eV over the valence edge of Si where that layer comes nearest, in a gap of 1.13 eV": [0.81, 1.13], "place": "0.4 Å into the Si from interface 1", "atoms_with_a_hole": [{"atom": "Si95", "which": "0.0 Å from the defect's centre", "place": "0.4 Å into the Si from interface 1", "bonds_angstrom": {"Si84": 2.348, "Si85": 2.364, "Si90": 2.378}, "bond_angles_degrees": [91, 100, 104], "iao_charge": -0.32, "Si 2p shift, eV": {"HSE06": -1.41, "r²SCAN": -1.38, "PBEsol": -1.24}, "parts_of_PBEsol's_shift_eV": {"initial_state": -1.2, "final_state": -0.04}, "change_eV": {"HSE06": -1.48, "r²SCAN": -1.47, "PBEsol": -1.28}, "parts_of_PBEsol's_change_eV": {"initial_state": -1.03, "final_state": -0.25}, "size_check_eV": 0.01}, {"atom": "O101", "which": "3.0 Å from the defect's centre", "place": "1.0 Å into the amorphous SiO₂ from interface 1", "bonds_angstrom": {"Si196": 1.602, "Si90": 1.68}, "bond_angles_degrees": [146], "iao_charge": -0.9, "O 1s shift, eV": {"HSE06": -1.49, "r²SCAN": -1.47, "PBEsol": -1.4}, "parts_of_PBEsol's_shift_eV": {"initial_state": -0.64, "final_state": -0.76}, "change_eV": {"HSE06": -0.57, "r²SCAN": -0.55, "PBEsol": -0.52}, "parts_of_PBEsol's_change_eV": {"initial_state": -0.54, "final_state": 0.02}, "size_check_eV": -0.02}], "near_atoms_angstrom": {"Si95": [0.0, 0.0, 0.0], "Si84": [-0.98, 1.53, -1.49], "Si85": [1.59, -1.15, -1.32], "Si90": [-1.55, -1.8, -0.19], "O101": [-1.26, -2.37, 1.36], "Si76": [-2.43, 0.27, -2.81], "Si77": [0.42, -2.51, -2.83], "Si92": [-2.2, 3.12, -0.3], "O103": [-2.94, 2.42, 0.98], "Si80": [2.97, 0.25, -2.67], "Si94": [3.29, -2.34, -0.1], "Si81": [-3.63, -1.15, -1.35], "Si79": [0.36, 3.0, -2.74], "Si196": [-0.39, -3.37, 2.27], "Si82": [-1.08, -3.73, -1.51], "O243": [-2.96, 0.63, 2.93], "O241": [-1.12, 2.36, 3.47]}, "PBEsol's initial-state changes of the near atoms' lines, with no hole, eV": {"Si95 2p": -1.03, "Si84 2p": -0.53, "Si85 2p": -0.46, "Si90 2p": -0.57, "O101 1s": -0.54, "Si76 2p": -0.43, "Si77 2p": -0.43, "Si92 2p": -0.42, "O103 1s": -0.32, "Si80 2p": -0.34, "Si94 2p": -0.39, "Si81 2p": -0.39, "Si79 2p": -0.37, "Si196 2p": -0.34, "Si82 2p": -0.4, "O243 1s": -0.16, "O241 1s": -0.07}}], "agreement_of_the_functionals_on_the_changes": {"margin": 0.1, "all methods": {"on_each_atom's_sign": {"agree": 2, "disagree": 0, "too_close_to_tell": 1}, "on_each_pair's_order": {"agree": 3, "disagree": 0}}, "r²SCAN against HSE06": {"on_each_atom's_sign": {"agree": 2, "disagree": 0, "too_close_to_tell": 1}, "on_each_pair's_order": {"agree": 3, "disagree": 0}, "mean_difference": 0.00667, "mean_absolute_difference_as_percent_of_the_mean_size": 1.9, "mean_absolute_difference_in_changes_between_atoms_as_percent_of_their_mean_size": 2.1}, "PBEsol against HSE06": {"on_each_atom's_sign": {"agree": 2, "disagree": 0}, "on_each_pair's_order": {"agree": 1, "disagree": 0}, "mean_difference": 0.125, "mean_absolute_difference_as_percent_of_the_mean_size": 12.2, "mean_absolute_difference_in_changes_between_atoms_as_percent_of_their_mean_size": 16.5}}, "median minutes for one hole on 32 CPUs, with each functional starting from the last one's orbitals": {"PBEsol": 9.8, "r²SCAN": 12.0, "HSE06": 60.6}, "run_times": ["single points of the ground state in VASP, in PBEsol, then r²SCAN, then HSE06, 4 runs (288 to 289 atoms): 4,433 to 10,180 s each on 32 vCPUs (AMD EPYC, Intel Xeon).", "single points with a core hole in VASP, in PBEsol, then r²SCAN, then HSE06, 22 runs (288 to 289 atoms): 3,284 to 17,908 s each on 32 vCPUs (AMD EPYC, Intel Xeon).", "single points with a core hole and no empty bands in VASP, from PBEsol's ground state, in PBEsol, 2 runs (289 atoms): 731 to 908 s each on 32 vCPUs (AMD EPYC, Intel Xeon).", "single points with a core hole in VASP, in PBEsol, then r²SCAN, 2 runs (288 atoms): 2,444 to 2,640 s each on 32 vCPUs (AMD EPYC, Intel Xeon)."]}